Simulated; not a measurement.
{"formula": "Co3CrN4", "space_group": "I-42m", "property": "electric field gradients and quadrupole couplings", "method": {"name": "r²SCAN", "program": "dft", "known_error": "In our tests on 74 crystals, none a known magnet or with a U, 83 quadrupole couplings lay typically 10% from the measured ones, but small ones can be far off, and in four salts with nearly degenerate d orbitals Fe's Mössbauer splittings were mostly 1.6 to 3 times too large."}, "notes": ["The gradients are for atoms at rest. Vzz is the tensor's principal value of largest size. A coupling is the size of eQVzz/h, for the isotope's tabulated quadrupole moment Q (Stone, IAEA, INDC(NDS)-0833, 2021). A site's number counts its element's sites in the structure's order.", "The gradients are those of the magnetic state, whose order, uneven filling of the orbitals or slight distortion can give a site a gradient or an asymmetry that the structure's symmetry forbids. Where it makes a site's atoms differ, the largest is given. An NQR line leaves out the hyperfine field of that order, which would split it.", "The remaining notes are on the crystal's structure and ground state.", "r²SCAN can give a metal moments that are too large, or that the real one lacks, and can choose the wrong order.", "r²SCAN puts the magnetic metals Cr, Fe and Co too low in energy beside many of their compounds, so this crystal's energy above the hull may be too high."], "caution": "Some of these results are doubtful; see the notes after them.", "structure": {"cell": {"a": 4.291, "c": 8.685}, "sites": [["Co", "2a", 0, 0, 0], ["Co", "4d", 0, 0.5, 0.25], ["Cr", "2b", 0, 0, 0.5], ["N", "8i", 0.2408, 0.2408, 0.3786]], "relaxed_in": "r²SCAN", "starting_structure": "a calculated one from the Alexandria database"}, "values": {"sites": {"Co1": {"Vzz_1e21_V_per_m2": -0.39, "asymmetry": 0.0, "Vzz_axis": "along c", "isotope": "59Co", "quadrupole_coupling_size_MHz": 3.94, "highest_NQR_line_MHz": 0.844}, "Co2": {"Vzz_1e21_V_per_m2": -0.19, "asymmetry": 0.0, "Vzz_axis": "along c", "isotope": "59Co", "quadrupole_coupling_size_MHz": 1.91, "highest_NQR_line_MHz": 0.41}, "Cr": {"Vzz_1e21_V_per_m2": 3.05, "asymmetry": 0.0, "isotope": "53Cr", "quadrupole_coupling_size_MHz": 11.1, "highest_NQR_line_MHz": 5.54}, "N": {"Vzz_1e21_V_per_m2": -1.51, "asymmetry": 0.0, "isotope": "14N", "quadrupole_coupling_size_MHz": 0.746, "highest_NQR_line_MHz": 0.559}}}, "ground_state": {"method": "r²SCAN", "program": "dft", "energy_above_hull_meV_per_atom": 123, "magnetic_order": "ferrimagnetic", "kind_of_order_is_decided_in_this_method": false}, "notes_on_the_results": {"notes": ["By Löwdin's projections, Co1's d orbitals hold 7.47 electrons, and dxy + dx²−y² − (dxz + dyz)/2 − dz² is −0.06, with z along the axis of Vzz; Co2's d orbitals hold 7.49 electrons, and dxy + dx²−y² − (dxz + dyz)/2 − dz² is +0.04, with z along the axis of Vzz. These counts move charge from anions to cations, so they compare only between sites with like neighbours, and to about 0.03 electron. A positive imbalance makes Vzz more positive, but uneven p orbitals, which aren't counted, often outweigh it.", "At Cr and N, a coarser mesh of k-points may change the gradient by up to a quarter, or by 0.04 × 10²¹ V/m² where it is small.", "The remaining notes are on the crystal's structure and ground state.", "The magnetic order is undecided, since the lowest states are too close to rank with confidence."]}, "run_times": {"this_property": ["r²SCAN single point with electric field gradients, 2 runs (8 atoms, spin-polarised): 52 s (2,304 k-points) and 2.1 min (5,488 k-points) on 16 vCPUs (AMD EPYC).", "r²SCAN single point (8 atoms, 1,024 k-points, spin-polarised): 1.9 min on 4 vCPUs (AMD EPYC).", "Together these used 55 vCPU-minutes."]}}